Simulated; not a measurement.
{"formula": "NpBe13", "space_group": "Fm-3c", "property": "surface energy and work function", "of": {"face": "(1 0 0)", "termination": "half a plane of Np, with 2 Be at 0.76 Å beneath it as cut"}, "method": {"name": "r²SCAN on a slab", "program": "dft", "known_error": "In our r²SCAN tests on four faces of Fe and Ni, work functions were 0.25 to 1.0 eV too low, and Fe's mean surface energy matched measurement; other magnets' are untested."}, "notes": ["The slab was started in the crystal's magnetic order, and no other was tried at the face.", "Its f electrons can settle in other orbitals than the crystal's, which isn't checked directly. In our tests that moved a metal's surface energy by about 0.1 J/m², and made an oxide's far too high.", "The surface stress is rough: in our test on one face of a metal, it went from 0.8 to 1.9 N/m with the mesh and the thickness.", "The moments are sizes, for each element's outermost atoms, however deep those lie. Each is within a sphere whose radius is about 0.4 of its atom's shortest bond, so a change in that bond at the face changes the value by that alone.", "The cut leaves half of one plane on each side, and a face that ends in a whole plane can have very different values.", "The cut breaks 45.8 Np–Be (3.00 to 3.02 Å) and 30.5 Be–Be (2.23 to 2.25 Å) bonds per nm², for the two new faces together.", "The slab is bare and stoichiometric. A learned potential (PET-OMat) chose its cut and starting positions, from which r²SCAN relaxed it. A reconstruction may have been missed, and no other thickness was tried.", "The values leave out spin–orbit coupling.", "The remaining notes are on the crystal's structure and ground state.", "A partly filled 5f shell has several states in r²SCAN, and a calculation can end in one that is up to 0.1 eV per atom above the lowest, with another gap and another ranking of the magnetic orders. In our tests, r²SCAN's volumes for metals with moments on uranium, plutonium or americium ran from 6% too small to 15% too large.", "The ground state's moments on neptunium are the spins alone, without the orbital moments that spin–orbit coupling brings. The real moments on neptunium, and their order, may be quite different, and in many such metals they vanish.", "DFT can miss strong correlation in the 5f bands of neptunium, so the real states at the Fermi level may be quite different.", "r²SCAN can give a metal moments that are too large, or that the real one lacks, and can choose the wrong order."], "caution": "The crystal's structure or ground state is in some doubt; see the notes after the results.", "values": {"surface_energy_J_per_m2": 2.27, "work_function_eV": 3.29, "tensile_surface_stress_averaged_over_directions_N_per_m": 1.8, "outer_atoms_move_out_from_slab_middle_A": {"Np": 0.01}, "moment_within_spheres_of_topmost_atoms_μB": {"Np": 3.85}, "their_moment_within_spheres_in_the_crystal_μB": {"Np": 3.54}}, "structure": {"cell": {"a": 10.242}, "sites": [["Np", "8a", 0.25, 0.25, 0.25], ["Be", "8b", 0, 0, 0], ["Be", "96i", 0, 0.1141, 0.1761]], "relaxed_in": "r²SCAN", "starting_structure": "a calculated one from the Materials Project", "slab": {"atoms": 168, "thickness_A": 15.4, "surface_cell": {"a": 7.23, "b": 14.51, "gamma": 90.0}}}, "ground_state": {"method": "r²SCAN", "program": "dft", "energy_above_hull_meV_per_atom": 0, "magnetic_order": "antiferromagnetic"}, "notes_on_the_results": {"notes": ["Another cut of this face gives 2.32 J/m², as the mean of its two sides.", "The remaining notes are on the crystal's structure and ground state.", "A distortion to a lower symmetry strains the crystal by up to 0.3% and shifts atoms by up to 0.01 Å, which is averaged out in the structure that is given."]}, "run_times": {"this_property": ["The learned potential PET-OMat, first guess at the structure, which DFT may not use (56 atoms): 10 s on 4 vCPUs (AMD EPYC).", "The learned potential PET-OMat, screening and relaxations of candidate slabs, 5 runs: from 15 s (at most 96 atoms) to 3.0 min (at most 200 atoms, 1 face) on 16 vCPUs, summing to 7.8 min.", "r²SCAN relaxation in a fixed cell, with its SCF unconverged, 3 runs (168 atoms, spin-polarised, cell with vacuum): from 89 min (9 k-points) to 2.6 h (15 k-points) on 16 vCPUs (Intel Xeon), summing to 6.1 h.", "r²SCAN relaxation in a fixed cell, 3 runs (168 atoms, spin-polarised, cell with vacuum): from 2.0 h (9 k-points, 6 steps) to 3.7 h (15 k-points, 4 steps) on 32 vCPUs (AMD EPYC), summing to 8.8 h.", "r²SCAN relaxation in a fixed cell (56 atoms, 25 k-points, spin-polarised, cell with vacuum, 5 steps): 7.3 min on 16 vCPUs (Intel Xeon).", "r²SCAN single point, with its SCF unconverged, 3 runs (168 atoms, spin-polarised, cell with vacuum): from 53 min (25 k-points) to 2.0 h (32 k-points) on 32 vCPUs, summing to 4.4 h.", "r²SCAN single point, out of memory, 2 runs (168 atoms, spin-polarised, cell with vacuum): 3 s (32 k-points) and 12 s (25 k-points) on 32 vCPUs.", "r²SCAN single point, 2 runs (168 atoms, 32 k-points, spin-polarised, cell with vacuum): 2.1 to 4.7 h each on 32 vCPUs (Intel Xeon).", "r²SCAN single point, 3 runs (56 atoms, spin-polarised): from 15 min (64 k-points, cell with vacuum) to 30 min (384 k-points) on 16 vCPUs (Intel Xeon), summing to 65 min.", "Together these used 759 vCPU-hours.", "These runs were for 4 cuts of its faces together."]}}